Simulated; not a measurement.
{"formula": "Ag2HgSnSe4", "space_group": "Pmn2_1", "property": "relaxed structure and formation energy", "method": {"name": "r²SCAN+rVV10", "program": "dft", "known_error": "On compounds with a large volume per atom in our tests, it missed measured formation enthalpies by 0.06 eV per atom and volumes by 1.7% on average. Its competing phases and elements may have used any of our builds. Put on one zero, their energies agreed within 0.13 meV per atom in nine of ten, but about one magnetic run in fifty ended in another state."}, "notes": ["The values with spin–orbit coupling rest on a further run, with no atom moved. All the others leave it out.", "The hull is built from a list of measured and predicted phases of these elements, in the same method. Most of those were relaxed by a learned potential and then loosely by DFT, which in a few left the potential's cell as it was.", "In our tests the cohesive energies of 22 transition metals missed by 0.4 eV per atom on average, and a compound carries its elements' errors in proportion.", "A label such as Se1 counts that element's sites, in the structure's order.", "Our list of phases has no other structure of this formula, so none was compared.", "r²SCAN+rVV10 puts Cu's and Ag's filled d levels too high, so such a compound's gap is typically 0.6 to 1.1 eV too narrow, and can close."], "caution": "Some of these results are doubtful; see the notes after them.", "values": {"formation_energy_eV_per_atom": -0.264, "energy_above_hull_meV_per_atom": 14, "cohesive_energy_eV_per_atom": 2.93, "band_gap_eV": 0.0, "states_at_fermi_level_per_eV_per_atom": 0.004, "unenhanced_sommerfeld_coefficient_mJ_per_K2_per_mol_of_atoms": 0.009, "density_g_per_cm3": 6.4, "volume_Å3_per_atom": 27.62, "magnetic_order": "none", "formation_energy_with_spin_orbit_eV_per_atom": -0.264, "band_gap_with_spin_orbit_eV": 0.0, "states_at_fermi_level_with_spin_orbit_per_eV_per_atom": 0.002, "dimensions_of_bonding": 3, "is_polar": true, "nearest_neighbours_Å": {"Sn–Se": 2.54, "Ag–Se": 2.6, "Hg–Se": 2.63}, "neighbours": {"Ag": "4 Se at 2.60 to 2.67 Å [AgSe₄ tetrahedron, angles 102 to 117°]", "Hg": "4 Se (1 at 2.63, 2 at 2.69 and 1 at 2.71 Å) [HgSe₄ tetrahedron, angles 105 to 114°]", "Sn": "4 Se (1 at 2.54 and 3 at 2.56 Å) [SnSe₄ tetrahedron, angles 106 to 113°]", "Se1": "1 Sn at 2.54 Å, 2 Ag at 2.62 Å and 1 Hg at 2.71 Å", "Se2": "1 Sn at 2.56 Å, 1 Hg at 2.63 Å and 2 Ag at 2.63 Å", "Se3": "1 Sn at 2.56 Å, 2 Ag at 2.60 and 2.67 Å and 1 Hg at 2.69 Å"}, "lowest_mixture_of_other_formulas": [{"formula": "Ag8SnSe6", "space_group": "Pmn2_1", "share_of_atoms": 0.469, "formation_energy_eV_per_atom": -0.191, "structure_is_from": "the Materials Project"}, {"formula": "SnSe2", "space_group": "P-3m1", "share_of_atoms": 0.281, "formation_energy_eV_per_atom": -0.443, "structure_is_from": "the Materials Project"}, {"formula": "HgSe", "space_group": "P3_221", "share_of_atoms": 0.25, "formation_energy_eV_per_atom": -0.254, "structure_is_from": "the Materials Project"}], "energy_above_that_mixture_meV_per_atom": 14}, "measured": ["Measured at an unlisted temperature: a = 8.461 Å, b = 7.340 Å and c = 6.990 Å (Parasyuk et al., Journal of Alloys and Compounds, 2002; COD 1509818). The relaxed volume is 1.8% larger. In the measured cell, the relaxed fractional coordinates put every atom within 0.19 Å of its measured place. One Hg atom's 4 nearest Se in the measured crystal lie at a mean of 2.58 Å, and in the relaxed one the same atoms lie at a mean of 2.68 Å. Either the calculation or the measurement may be at fault, since published coordinates are often much less sure than the cell.", "Measured: density 6.523 g/cm³ (orthorhombic, calculated from X-ray data).", "Measured: density 6.523 g/cm³ (orthorhombic, calculated from X-ray cell).", "Measured: volume 27.13 Å³/atom (diffraction)."], "structure": {"cell": {"a": 8.386, "b": 7.45, "c": 7.073}, "sites": [["Ag", "4b", 0.2438, 0.1794, 0], ["Hg", "2a", 0, 0.3518, 0.4695], ["Sn", "2a", 0, 0.6678, 0.9791], ["Se", "2a", 0, 0.3489, 0.8529], ["Se", "2a", 0, 0.6828, 0.3408], ["Se", "4b", 0.2554, 0.1562, 0.3665]], "relaxed_in": "r²SCAN+rVV10", "before_relaxation": {"source": "a measured one from the Crystallography Open Database", "space_group": "Pmn2_1", "cell": {"a": 8.461, "b": 7.34, "c": 6.99}, "sites": [["Ag", "4b", 0.2495, 0.1579, 0], ["Hg", "2a", 0, 0.3602, 0.472], ["Sn", "2a", 0, 0.661, 0.972], ["Se", "2a", 0, 0.363, 0.854], ["Se", "2a", 0, 0.68, 0.339], ["Se", "4b", 0.244, 0.178, 0.372]]}}, "notes_on_the_results": {"notes": ["DFT reaches this structure both by itself and after a learned potential has taken the relaxation's first steps. No distortion of lower symmetry was looked for, except any that an order of spins or orbitals brings, so the crystal may be unstable against one.", "The states at the Fermi level are averaged over about 0.1 eV. The mesh of k-points doesn't resolve so few, so they and the Sommerfeld coefficient are only rough.", "Through its 4 Se, Ag shares corners with 4 Ag (Ag–Se–Ag 103 to 114°), 4 Hg and 4 Sn. Through its 4 Se, Hg shares corners with 8 Ag and 4 Sn. Through its 4 Se, Sn shares corners with 8 Ag and 4 Hg.", "The formation energy is relative to fcc Ag, solid Hg, grey Sn and trigonal Se.", "The HgSe in the mixture lies 24 meV per atom below its usual form, which is in space group F-43m (COD 9000047).", "The relaxed crystal is itself among the listed phases, one from the Materials Project, and the Materials Project or the COD lists a sample in its space group.", "No lower state came from starting with parallel spins.", "Any gap is under 0.05 eV, as the valence and conduction bands touch or nearly do. They are at most 0.01 eV apart.", "With spin–orbit coupling any gap is at most 0.04 eV."]}, "run_times": {"relaxation_and_ground_state": ["r²SCAN+rVV10 single point, 7 runs (16 atoms): from 28 s (24 k-points, spin-polarised) to 2.2 min (96 k-points, spin-polarised, light settings) on 4 vCPUs, summing to 7.4 min.", "r²SCAN+rVV10 single point (16 atoms, 96 k-points, spin-polarised, light settings): 21 s on 16 vCPUs (AMD EPYC).", "r²SCAN+rVV10 relaxation, 2 runs (16 atoms, 6 steps): 45 s (36 k-points) and 73 s (48 k-points) on 4 vCPUs (Intel Xeon 6975P-C).", "r²SCAN+rVV10 single point with band energies, 3 runs (16 atoms, 120 k-points): from 48 s (bands at 20 k-points) to 2.1 min (bands at 127 k-points) on 4 vCPUs, summing to 4.0 min.", "r²SCAN+rVV10 single point with density of states (16 atoms, 54 k-points, 432-point k-mesh for the density of states): 37 s on 16 vCPUs (AMD EPYC).", "r²SCAN+rVV10+SOC single point with density of states (16 atoms, 54 k-points, 432-point k-mesh for the density of states): 20 s on one H100 GPU.", "r²SCAN+rVV10+SOC single point with band energies (16 atoms, 54 k-points, bands at 15 k-points): 82 s on 16 vCPUs (Intel Xeon).", "Together these used 90 vCPU-minutes and 20 s of an H100."]}}